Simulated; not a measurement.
{"formula": "BaHgSnSe4", "space_group": "Ama2", "property": "Mössbauer parameters", "of": {"nucleus": "119Sn"}, "method": {"name": "r²SCAN+rVV10", "program": "dft", "known_error": "In our tests its isomer shifts missed 27 measured ones by 0.12 mm/s on average, and its splittings were typically a quarter off, and too large for tin(II)."}, "notes": ["The parameters are for atoms at rest. Velocities are for the γ ray of 23.87 keV. The splitting has the sign of eQVzz, for the excited level's tabulated quadrupole moment Q of −132 mb (Stone, IAEA, INDC(NDS)-0833, 2021).", "The isomer shift is against CaSnO₃ or SnO₂, from the density at the nucleus by a straight line that is fitted to the measured shifts of 27 sites. How well it ranks similar crystals hasn't been tested.", "Spin–orbit coupling is left out, which can move the gradients at and beside Hg and Sn. In our tests it moved some heavy elements' by next to nothing, and Bi's in Bi₂Se₃ by over half.", "The remaining notes are on the crystal's structure and ground state.", "The gap in r²SCAN+rVV10 is typically 20 to 30% too narrow, by our tests."], "values": {"sites": {"Sn": {"isomer_shift_mm_per_s": 1.58, "quadrupole_splitting_mm_per_s": 0.51, "Vzz_1e21_V_per_m2": -5.95, "asymmetry": 0.44, "Vzz_axis": "towards a neighbouring Se"}}}, "structure": {"cell": {"a": 11.316, "b": 11.269, "c": 6.88}, "sites": [["Ba", "4a", 0, 0, 0], ["Hg", "4b", 0.25, 0.1717, 0.4421], ["Sn", "4b", 0.25, 0.2837, 0.9836], ["Se", "4b", 0.25, 0.0888, 0.7877], ["Se", "4b", 0.25, 0.4457, 0.738], ["Se", "8c", 0.0755, 0.2643, 0.2162]], "relaxed_in": "r²SCAN+rVV10", "starting_structure": "a calculated one, made by putting other elements into a structure from the Materials Project or the Crystallography Open Database and relaxing it with the learned potential PET-OMat"}, "ground_state": {"method": "r²SCAN+rVV10", "program": "dft", "energy_above_hull_meV_per_atom": 0, "magnetic_order": "none"}, "notes_on_the_results": {"notes": ["By Löwdin's projections, Sn's valence shell holds 1.25 s and 2.06 p electrons, of which the p orbital along the axis of Vzz holds 0.71 electrons, and the two across it 0.68 each on average. These counts move charge from anions to cations, so they compare only between sites with like neighbours, and to about 0.03 electron. In our tests an imbalance of under 0.2 electron followed the gradient poorly. In a few test crystals an s electron was worth about +3.6 mm/s of shift, and a p electron −0.4."]}, "run_times": {"this_property": ["r²SCAN+rVV10 single point with electric field gradients (14 atoms, 108 k-points): 33 s on 16 vCPUs (Intel Xeon).", "r²SCAN+rVV10 single point (14 atoms, 108 k-points): 36 s on 16 vCPUs (Intel Xeon).", "Together these used 18 vCPU-minutes."]}}